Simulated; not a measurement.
{"formula": "La6MoO12", "space_group": "R-3", "property": "point defect", "of": {"defect": "interstitial O"}, "method": {"name": "HSE06 supercell at one k-point, with the atoms held where r²SCAN left them after a search in PBEsol, and corrected for its size", "program": "VASP 6.6.1, with our DFT code for the band gap and the permittivities, and pydefect 0.10.1 for the correction", "known_error": "This sort of defect wasn't checked systematically, but donors' levels deeper than 0.1 eV were 0.3 eV from measured ones on average, and anion vacancies' 0.5 eV."}, "notes": ["Charges from +2 to −2 were calculated, in a supercell of 57 atoms whose images lie 9.9 Å apart. There, at one mean-value k-point, away from Γ, VASP relaxed 20 defect structures with PBEsol, and then, with r²SCAN, the best at each charge that the defect held. A relaxation stops, often at its first step in the second functional, once it is predicted to gain under 4 meV more in the first or 8 meV in the second, and that gain is counted. One that runs out of steps may have up to 50 meV left. The size correction (after Kumagai and Oba) uses a static permittivity of 22 to 36 by axis.", "Only its likeliest places were calculated, so a lower one may have been missed. Only the nearest neighbours are listed, so longer bonds may be left out.", "In such a compound of Mo, HSE06's gap may be too wide as well as too narrow, and the levels' depths err with it.", "The remaining notes are on the crystal's structure and ground state.", "The gap in r²SCAN is typically 20 to 30% too narrow, by our tests."], "caution": "Some of these results are doubtful; see the notes after them.", "values": {"host_band_gap_eV": 3.72, "stable_charges": null, "transition_levels": [{"charges": "+2/0", "above_valence_band_eV": 1.03, "below_conduction_band_eV": 2.69}, {"charges": "0/-2", "above_valence_band_eV": 1.93, "below_conduction_band_eV": 1.79}]}, "structure": {"cell": {"a": 10.294, "c": 9.939}, "sites": [["La", "18f", 0.0482, 0.2566, 0.6486], ["Mo", "3a", 0, 0, 0], ["O", "18f", 0.0375, 0.2277, 0.4046], ["O", "18f", 0.0403, 0.1754, 0.8939]], "relaxed_in": "r²SCAN", "starting_structure": "a calculated one from the Alexandria database"}, "ground_state": {"method": "r²SCAN", "program": "our DFT code", "energy_above_hull_meV_per_atom": 8, "magnetic_order": "none"}, "notes_on_the_results": {"notes": ["VASP then ran HSE06 on five of the defect's structures and on the perfect cell, with the atoms held. Those are the states that were stable in r²SCAN or might become so, and the hybrid hasn't tested any other charge. The valence-band top is the perfect cell's highest level, moved by r²SCAN's step from its k-point to the true top, and the gap of 3.7 eV is HSE06's by our DFT code.", "The study in r²SCAN has these doubts. A separate search, for the crystal's doping limits, found this defect lower, with a formation energy at the valence-band top of 9.06 eV at a charge of −3. So which charges are stable isn't settled, nor is any level or energy that this undercuts. The hybrid ran only on its structures, so a level beside a charge of −3 isn't settled here either.", "As the Fermi level rises through the gap, the defect's charge seems to go from +2 to 0, then −2. (+2/0) lies 1.03 eV above the valence-band top and 2.69 eV below the conduction-band bottom. It takes more than one electron at once (negative U), and there the charge +1 lies 0.42 eV higher. (0/−2) lies 1.93 eV above the valence-band top and 1.79 eV below the conduction-band bottom. It takes more than one electron at once (negative U), and there the charge −1 lies 0.52 eV higher.", "Counting from the valence-band top, the study from r²SCAN's energies, in the same gap, has (+2/0) at 0.98 eV; (0/−2) at 1.81 eV.", "At a charge of −2, it has 3 La at 2.21 Å and 3 O at 2.69 Å. At a charge of 0, it has 1 O at 1.50 Å. At a charge of +2, it has 2 O at 1.48 Å.", "At a charge of +1, HSE06 leaves a force of 2.1 eV/Å, net of any in the perfect cell, on an atom of a localised state that misses being stable by 0.42 eV, so that state might gain up to some tenths of an eV by relaxing."]}, "run_times": {"this_property": ["Our DFT code, r²SCAN single point (19 atoms, 54 k-points): 9 s on 4 vCPUs (Intel Xeon 6975P-C).", "Our DFT code, HSE06 single point with band energies (19 atoms, 54 k-points, bands at 2 k-points): 2.5 min on 16 vCPUs (AMD EPYC).", "Our DFT code, r²SCAN single point with band energies (19 atoms, 81 k-points, bands at 4 k-points): 19 s on 4 vCPUs (Intel Xeon Platinum 8488C).", "Our DFT code, r²SCAN DFPT Γ-point phonons, permittivity and Born charges with their ground state (19 atoms, 54 k-points, further k-points of its own for the field's response): 2.0 min on 4 vCPUs (Intel Xeon 6975P-C).", "pydefect, finite-size charge corrections, 21 runs: 2 to 4 s each on 4 vCPUs (AMD EPYC), summing to 61 s.", "Its runs, timed or not, include those on the perfect crystal, and the semilocal search for the defect's structures."]}}